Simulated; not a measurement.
{"formula": "Ca3GaAlSi2", "space_group": "Imm2", "property": "orbital make-up of the electronic states", "method": {"name": "r²SCAN, with Löwdin's projections of the states", "program": "our DFT code", "known_error": "In our tests on 61 crystals, our DFT code and VASP agreed within 0.05 eV on a centre and 1 point on a share nine times in ten, but another choice of orbitals often changes a share by 10 to 60% of itself, and typically moves a centre by 0.1 eV, or by 0.3 for an early metal's d and 0.7 for a metal's p."}, "notes": ["Our DFT code projects the states on free atoms' orbitals, made orthogonal by Löwdin's method, and our own script averages over energy, so counts and shares are approximate.", "A shell's centre is the mean energy of the middle 80% of its filled states, over all its element's atoms, and its marks are the means around their 10% and 90% points. Its count includes its share of the bonds, so a formally empty shell has one too.", "Energies are from the Fermi level, and states are counted down to −17 eV. A shell may have gaps between its marks, so its centre is a mean and needn't be a level. Weight in a distant band can pull a mark far out, and the centre too.", "Densities of states are of both spins, and are converged to about 5%, except beside narrow peaks and in dips. Those at the Fermi level are averaged over about 0.1 eV, so beside a steep edge they take in its tail.", "The rest of the states lies in shells that aren't named, such as most elements' outer s, or in no orbital, as between the atoms. Most metals' empty p shells aren't projected on, so their neighbours' counts and shares take in part of that weight.", "The empty d shell of Ca is projected on for the shares, and not for the counts.", "The d shell of Ca is wide enough to take in part of the neighbours' states, so its weight at the Fermi level can be too high."], "values": {"filled_shells": {"Ga 4s": {"electrons_per_atom": 1.2, "centre_eV": -7.19, "lower_mark_eV": -9.5, "upper_mark_eV": -3.4}, "Ga 4p": {"electrons_per_atom": 2.8, "centre_eV": -2.92, "lower_mark_eV": -7.4, "upper_mark_eV": -0.7}, "Al 3p": {"electrons_per_atom": 2.6, "centre_eV": -3.06, "lower_mark_eV": -7.9, "upper_mark_eV": -0.7}, "Si 3p": {"electrons_per_atom": 3.7, "centre_eV": -2.27, "lower_mark_eV": -4.8, "upper_mark_eV": -1.0}}, "states_at_the_fermi_level_per_eV_per_atom": 0.24, "mean_states_per_eV_per_atom_in_ranges_from_the_fermi_level": {"−1.5 to 0 eV": 0.4, "−0.3 to 0 eV": 0.26, "0 to 0.3 eV": 0.23, "0 to 1.5 eV": 0.44}, "shares_at_the_fermi_level_percent": {"Ca 3d": 48, "Si 3p": 17, "Ga 4p": 12, "Al 3p": 12, "Ga 4s": 2, "the rest": 9}, "states_at_the_fermi_level_per_eV_per_atom_of_its_element": {"Ca 3d": 0.27, "Ga 4s": 0.035, "Ga 4p": 0.21, "Al 3p": 0.2, "Si 3p": 0.14}}, "structure": {"cell": {"a": 4.06, "b": 4.52, "c": 18.281}, "sites": [["Ca", "2a", 0, 0, 0], ["Ca", "2a", 0, 0, 0.3707], ["Ca", "2b", 0, 0.5, 0.6812], ["Ga", "2b", 0, 0.5, 0.117], ["Al", "2b", 0, 0.5, 0.2514], ["Si", "2a", 0, 0, 0.5416], ["Si", "2a", 0, 0, 0.8274]], "relaxed_in": "r²SCAN", "starting_structure": "a calculated one from the Open Quantum Materials Database"}, "ground_state": {"method": "r²SCAN", "program": "our DFT code", "energy_above_hull_meV_per_atom": 0, "magnetic_order": "none"}, "notes_on_the_results": {"notes": ["Within 1.5 eV of the Fermi level the density of states, per eV and atom and averaged over about 0.1 eV, is highest (0.71) at −1.25 eV. Within 1.5 eV of the Fermi level it is lowest (0.21) at −0.35 eV."]}, "run_times": {"this_property": ["Our DFT code, r²SCAN single point with density of states, 2 runs (7 atoms, 9×9×9 k-mesh, 17×17×17 k-mesh for the density of states): 45 to 46 s each on 16 vCPUs (AMD EPYC).", "Of these, the runs added for the analysis of the shells (methods run: r²SCAN) used 12 vCPU-minutes.", "Of these, the runs added for the analysis of the Fermi level (methods run: r²SCAN) used 12 vCPU-minutes.", "A calculation may also rest on runs that weren't added for it."]}}